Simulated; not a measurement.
{"formula": "GaAl2C", "space_group": "P6_3/mmc", "property": "surface energy and work function", "of": {"face": "(1 0 -1 0)", "termination": "Ga (out of GaAl2), with 2 Al (out of GaAl2) at 0.88 Å and 2 C at 1.76 Å beneath it as cut"}, "method": {"name": "r²SCAN on a slab", "program": "dft", "known_error": "In our r²SCAN tests, work functions were 0.2 eV too low on average and up to 0.7 (37 faces of 16 crystals), and five elements' mean surface energies within 21% of measurement; compounds' are untested."}, "notes": ["The surface stress is rough: in our test on one face of a metal, it went from 0.8 to 1.9 N/m with the mesh and the thickness.", "The cut isn't flat, but goes round some atoms.", "The cut breaks 9.9 Al–C (2.04 Å), 9.9 Ga–Al (2.87 Å) and 9.9 Ga–Ga (3.05 Å) bonds per nm², for the two new faces together.", "The slab is bare and stoichiometric. A learned potential (PET-OMat) chose its cut and starting positions, from which r²SCAN relaxed it. A reconstruction may have been missed, and no other thickness was tried."], "caution": "Some of these results are doubtful; see the notes after them.", "structure": {"cell": {"a": 3.053, "c": 13.224}, "sites": [["Ga", "2c", "1/3", "2/3", 0.25], ["Al", "4f", "1/3", "2/3", 0.5784], ["C", "2a", 0, 0, 0]], "relaxed_in": "r²SCAN", "starting_structure": "a calculated one from the Alexandria database", "slab": {"atoms": 32, "thickness_A": 10.6, "surface_cell": {"a": 3.05, "b": 13.22, "gamma": 90.0}}}, "values": {"surface_energy_J_per_m2": 1.07, "work_function_eV": 3.85, "tensile_surface_stress_averaged_over_directions_N_per_m": 1.1, "outer_atoms_move_out_from_slab_middle_A": {"Ga": -0.16}}, "ground_state": {"method": "r²SCAN", "program": "dft", "energy_above_hull_meV_per_atom": 80, "magnetic_order": "none"}, "notes_on_the_results": {"notes": ["Relaxing moves Ga atoms by up to 1.5 Å, so the values are of a face that has rearranged, and may no longer end as it was cut.", "The final run, on a finer mesh than the relaxation's, leaves forces of up to 0.14 eV/Å, so the moves are rough."]}, "run_times": {"this_property": ["The learned potential PET-OMat, first guess at the structure, which DFT may not use (8 atoms): 9 s on 4 vCPUs (AMD EPYC).", "The learned potential PET-OMat, screening and relaxations of candidate slabs, 3 runs (at most 112 atoms): from 27 s (1 face) to 9.4 min (13 faces) on 16 vCPUs (AMD EPYC), summing to 12 min.", "r²SCAN relaxation in a fixed cell, 2 runs (32 atoms, 36 k-points, cell with vacuum): 46 s (7 steps) and 59 s (8 steps) on 16 vCPUs (AMD EPYC).", "r²SCAN relaxation in a fixed cell (8 atoms, 144 k-points, cell with vacuum, 5 steps): 13 s on 4 vCPUs (AMD EPYC).", "r²SCAN single point, 2 runs (32 atoms, cell with vacuum): 40 s (90 k-points) and 49 s (72 k-points) on 16 vCPUs (AMD EPYC).", "r²SCAN single point, 4 runs (8 atoms): from 10 s (1,620 k-points) to 50 s (1,800 k-points) on 4 vCPUs (AMD EPYC), summing to 1.9 min.", "Together these used 4.2 vCPU-hours.", "These runs were for 3 cuts of its faces together."]}}